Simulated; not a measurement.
{"formula": "C8H17N3O5", "space_group": "P2_1", "property": "spin–orbit splittings at the band edges", "method": {"name": "r²SCAN with spin–orbit coupling", "program": "dft", "known_error": "In our tests on 11 semiconductors with no atom heavier than tellurium, r²SCAN's split-off energies were typically 5% under the measured ones (in Carrier and Wei, arXiv:cond-mat/0403409), while its gaps are usually too narrow, and its spin splittings have had only one test against measurement (Sakano et al., arXiv:1205.3005)."}, "notes": ["The bands, and so the gap, were made self-consistent with spin–orbit coupling, with no atom moved.", "Coordinates of k are in the reciprocal axes of the conventional cell.", "The remaining notes are on the crystal's structure and ground state.", "In a crystal of molecules, the gap in r²SCAN+rVV10 was typically 35 to 45% narrower than by G₀W₀ in our tests."], "structure": {"cell": {"a": 10.041, "b": 4.69, "c": 11.891, "beta": 102.26}, "sites": [["C", "2a", 0.1153, 0, 0.1369], ["C", "2a", 0.1963, 0.1177, 0.8124], ["C", "2a", 0.2378, 0.8319, 0.2035], ["C", "2a", 0.261, 0.0106, 0.3977], ["C", "2a", 0.2901, 0.901, 0.7754], ["C", "2a", 0.3334, 0.2131, 0.4914], ["C", "2a", 0.3333, 0.7517, 0.1244], ["C", "2a", 0.3509, 0.9666, 0.6712], ["H", "2a", -0.0041, 0.5429, 0.5797], ["H", "2a", 0.0479, 0.0579, 0.1941], ["H", "2a", 0.0582, 0.8696, 0.0671], ["H", "2a", 0.1066, 0.6984, 0.5254], ["H", "2a", 0.1094, 0.1629, 0.7426], ["H", "2a", 0.1497, 0.1939, 0.1006], ["H", "2a", 0.1568, 0.0316, 0.8842], ["H", "2a", 0.2013, 0.6329, 0.2345], ["H", "2a", 0.2119, 0.2888, 0.6122], ["H", "2a", 0.2331, 0.7044, 0.7513], ["H", "2a", 0.2494, 0.3155, 0.8417], ["H", "2a", 0.3058, 0.4306, 0.4625], ["H", "2a", 0.3662, 0.747, 0.9411], ["H", "2a", 0.4003, 0.0886, 0.2991], ["H", "2a", 0.4435, 0.1929, 0.5025], ["H", "2a", 0.4615, 0.0144, 0.896], ["H", "2a", 0.4671, 0.6769, 0.8491], ["O", "2a", 0.0929, 0.5831, 0.5901], ["O", "2a", 0.157, 0.8768, 0.4084], ["O", "2a", 0.2837, 0.6009, 0.0385], ["O", "2a", 0.4475, 0.8218, 0.6539], ["O", "2a", 0.4549, 0.8407, 0.1475], ["N", "2a", 0.2917, 0.1677, 0.5986], ["N", "2a", 0.3103, 0.9915, 0.3029], ["N", "2a", 0.4046, 0.8319, 0.8727]], "relaxed_in": "r²SCAN+rVV10", "starting_structure": "a measured one from the Crystallography Open Database"}, "values": {"r²SCAN_gap_without_the_coupling_eV": 5.18, "r²SCAN_gap_with_the_coupling_eV": 5.17, "valence_top_at": "near k = (0, 0.42, 0.5)", "conduction_bottom_at": "near k = (0.21, 0, 0.21)", "valence_spin_splitting_meV": 5, "conduction_spin_splitting_meV": 0}, "ground_state": {"method": "r²SCAN+rVV10", "program": "dft", "energy_above_hull_meV_per_atom": 105, "magnetic_order": "none"}, "notes_on_the_results": {"notes": ["Without the coupling, neither edge is a threefold level that lies clear of the other bands, so no split-off energy is given.", "Spins at the valence edge: the band's two branches lie 5.4 meV apart. The edge lies 0.112 Å⁻¹ from the zone-boundary point k = (0, 0.5, 0.5), where time reversal makes them meet, and 3.9 meV higher than the band there. The mean of the two branches is higher at the edge too, and without the coupling the edge already lies 0.12 Å⁻¹ from that point. So it has been moved by something besides the splitting, and no linear coefficient describes it. Close to that point the band's branches part by 2αk, with α of 0.08 eV Å along [0 1 0] and next to nothing across it, which doesn't count as the edge's.", "Spins at the conduction edge: the band's two branches lie within 1 meV of each other. The edge lies 0.184 Å⁻¹ from the zone-boundary point k = (0, 0, 0.5), where time reversal makes them meet, and 17 meV lower than the band there. That is more than the splitting, so the edge has been moved by something else, and no linear coefficient describes it."]}, "run_times": {"this_property": ["r²SCAN single point, 2 runs (66 atoms): 7 s (18 k-points) and 25 s (84 k-points) on 16 vCPUs (Intel Xeon).", "r²SCAN single point with band energies, 2 runs (66 atoms, 18 k-points): 15 s (bands at 26 k-points) and 34 s (bands at 62 k-points) on 16 vCPUs (AMD EPYC).", "r²SCAN+SOC single point with band energies (66 atoms, 18 k-points, with a search for the band edges over many further k-points): 2.2 min on 16 vCPUs (AMD EPYC).", "Together these used 57 vCPU-minutes."]}}